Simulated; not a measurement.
{"formula": "TiS2", "space_group": "R-3m", "property": "point defect", "of": {"defect": "Ga on Ti's site"}, "method": {"name": "HSE06 supercell at one k-point, with the atoms held where r²SCAN+rVV10 left them after a search in PBEsol, and corrected for its size", "program": "VASP 6.6.1, with our DFT code for the band gap and the permittivities, and pydefect 0.10.1 for the correction", "known_error": "Only two deep acceptors' levels were checked, which were 0.06 and 0.13 eV deeper than measured."}, "notes": ["Charges from +1 to −1 were calculated, in a supercell of 48 atoms whose images lie 10.1 Å apart. There, at one mean-value k-point, away from Γ, VASP relaxed eight defect structures with PBEsol, and then, with r²SCAN+rVV10, the best at each charge that the defect held. A relaxation stops, often at its first step in the second functional, once it is predicted to gain under 4 meV more in the first or 8 meV in the second, and that gain is counted. One that runs out of steps may have up to 50 meV left. The size correction (after Kumagai and Oba) uses a static permittivity of 6 to 130 by axis.", "This Ga has no valence electron left to give once the defect's charge is −1, so at +1 the further holes are on the host's atoms, some of which may have formed a new bond. Only the nearest neighbours are listed, so longer bonds may be left out."], "caution": "Some of these results are doubtful; see the notes after them.", "values": {"host_band_gap_eV": 0.66}, "structure": {"cell": {"a": 3.41, "c": 18.91}, "sites": [["Ti", "3a", 0, 0, 0], ["S", "6c", 0, 0, 0.4076]], "relaxed_in": "r²SCAN+rVV10", "starting_structure": "a calculated one from the Materials Project"}, "ground_state": {"method": "r²SCAN+rVV10", "program": "our DFT code", "energy_above_hull_meV_per_atom": 27, "magnetic_order": "none"}, "notes_on_the_results": {"notes": ["VASP then ran HSE06 on three of the defect's structures and on the perfect cell, with the atoms held. Those are the states that were stable in r²SCAN or might become so, and the hybrid hasn't tested any other charge. The valence-band top is the perfect cell's highest level, moved by r²SCAN's step from its k-point to the true top, and the gap of 0.7 eV is HSE06's by our DFT code.", "As the Fermi level rises through the gap, the defect's charge seems to go from +1 to −1. (+1/−1) isn't settled: at a charge of 0, not every starting structure settled in the search for a distortion that traps its hole. Whatever that state's energy, the charges +1 and −1 cross 0.12 eV above the valence-band top and 0.54 eV below the conduction-band bottom, so the acceptor level is at least that deep. The charge of +1 may not be stable at all, since the state at a charge of 0 may lie lower.", "Counting from the valence-band top, the study from r²SCAN+rVV10's energies, in the same gap, has (0/−1) not settled.", "At a charge of −1, it has 6 S at 2.40 to 2.46 Å, where Ti had 6 S at 2.42 Å. At a charge of +1, it has 4 S at 2.24 to 2.31 Å, where Ti had 6 S at 2.42 Å (of which 2 S are now 3.12 to 3.32 Å away), and lies 0.9 Å off the site, and one S atom has moved 1.3 Å towards the defect's site.", "In HSE06 some of the charge is in a band at a charge of 0, so that state is left out.", "Not every starting structure settled in the search for a distortion that traps a hole at a charge of −1, so a lower state at a charge of 0 may have been missed.", "These further numbers aren't settled. A state at a charge of 0 isn't counted, since some of the charge is in a band. If it is counted, then by HSE06's own states, at +1, 0 and −1, (0/−1) lies 0.30 eV inside the valence band. The energy of so spread a hole depends on the cell. At its one k-point, the perfect crystal's highest filled level lies 0.51 eV below the valence-band top, and the hole gains up to 0.13 eV by exchange with itself.", "The remaining notes are on the crystal's structure and ground state.", "The crystal's relaxation moved far from the starting structure.", "The crystal lies 27 meV per atom above another structure of this formula, one from the Materials Project in space group P-3m1.", "In r²SCAN+rVV10, a gap as narrow as this crystal's is often half the real one, or less."]}, "run_times": {"this_property": ["Our DFT code, r²SCAN single point, 2 runs (3 atoms): 5 s (196 k-points) and 6 s (722 k-points) on 4 vCPUs (AMD EPYC).", "Our DFT code, r²SCAN single point with band energies, 3 runs (3 atoms, 432 k-points): from 5 s (bands at 8 k-points) to 7 s (bands at 214 k-points) on 4 vCPUs (AMD EPYC), summing to 17 s.", "Our DFT code, HSE06 single point with band energies (3 atoms, 256 k-points, bands at 1 k-point): 15 s on 16 vCPUs (AMD EPYC).", "Our DFT code, HSE06 single point (3 atoms, 256 k-points): 9 s on 16 vCPUs (AMD EPYC).", "Our DFT code, r²SCAN DFPT Γ-point phonons, permittivity and Born charges with their ground state (3 atoms, 722 k-points, 3,136-point k-mesh for the density and further k-points of its own for the field's response): 26 s on 16 vCPUs (AMD EPYC).", "pydefect, finite-size charge corrections, 9 runs: 3 to 4 s each on 4 vCPUs (AMD EPYC), summing to 33 s.", "Its runs, timed or not, include those on the perfect crystal, and the semilocal search for the defect's structures."]}}